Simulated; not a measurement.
{"formula": "BaLa2In2S7", "space_group": "Pbam", "property": "an insulator's quasiparticle gap, as photoemission measures it", "method": {"name": "G₀W₀, starting from the crystal as relaxed in r²SCAN", "program": "dft", "settings": {"start": "r²SCAN"}, "as_run": ["G₀W₀ from r²SCAN, by the DFT code, on the structure that r²SCAN relaxed in the DFT code, with the screening's full dependence on frequency and without spin–orbit coupling or phonons."], "by_quantity": ["band gap, least direct gap: G₀W₀ from r²SCAN"], "in_general": "One step of many-body perturbation theory corrects a starting functional's band edges for screened exchange and correlation. Excitons, phonons and spin–orbit coupling, which usually lower absorption edges, are left out. Started from r²SCAN it averaged 0.1 eV above 24 simple solids' measured gaps, and started from HSE06 0.3, scattering by 0.2. From r²SCAN, shallow filled d levels left gaps too narrow, by 1.4 eV in CuCl and 0.5 in ZnO, probably partly because our basis is incomplete. The DFT code calculates the quasiparticle levels. Our own scripts extrapolate them in plane waves and k-points, interpolate the corrections onto the crystal's denser bands, and for heavy atoms may estimate spin–orbit coupling from its effect in r²SCAN."}, "notes": ["G₀W₀ from r²SCAN, by the DFT code, on the structure that r²SCAN relaxed in the DFT code, with the screening's full dependence on frequency and without spin–orbit coupling or phonons."], "structure": {"cell": {"a": 11.678, "b": 12.505, "c": 4.09}, "sites": [["Ba", "2a", 0, 0, 0], ["La", "4g", 0.1195, 0.3551, 0], ["In", "4h", 0.2087, 0.6212, 0.5], ["S", "2d", 0, 0.5, 0.5], ["S", "4g", 0.1402, 0.7141, 0], ["S", "4h", 0.0861, 0.1944, 0.5], ["S", "4h", 0.2136, 0.9373, 0.5]], "relaxed_in": "r²SCAN", "starting_structure": "a calculated one from the Open Quantum Materials Database"}, "values": {"band_gap_by_G₀W₀_from_r²SCAN_in_eV": 2.6, "least_direct_gap_by_G₀W₀_from_r²SCAN_in_eV": 2.6, "excess_of_the_least_direct_gap_over_the_band_gap_by_G₀W₀_from_r²SCAN_in_eV": 0}, "notes_on_the_results": {"notes": ["Band gap by G₀W₀: 2.60 eV, direct, at Γ.", "In r²SCAN, G₀W₀'s two edge states lie 1.77 eV apart. With bare exact exchange in place of r²SCAN's exchange and correlation they would lie 8.0 eV apart, so screening takes back 5.4 eV. The quasiparticles' weights Z are 0.77 at the top and 0.80 at the bottom.", "Convergence: 12 k-points, with the screening and the empty bands cut off at 100 eV, give an unconverged 2.46 eV. Extrapolating the mesh, from 4 and 12 points, changes that by +0.02 eV. Extrapolating the basis, by runs with harder PAW files and cutoffs of up to 260 eV on a coarser mesh, and by a remainder that is fitted to higher cutoffs in small cells, changes it by +0.12 eV. The numerical error is about ±0.06 eV, mostly from the basis.", "Spin–orbit coupling changes r²SCAN's gap by under 0.02 eV."], "on_the_method": {"caveats": ["The numerical error is about ±0.06 eV, mostly from the basis."], "uncertainty_of_the_calculation": {"band gap": "0.06 eV"}}}, "run_times": {"this_calculation": ["G₀W₀@r²SCAN quasiparticle energies with their ground state, 3 runs (24 atoms): from 76 s (2 k-points, 1,456 bands, 100 eV screening cutoff) to 2.1 min (2 k-points, 1,575 bands, 105 eV screening cutoff) on 4 vCPUs (Intel Xeon), summing to 5.5 min.", "G₀W₀@r²SCAN quasiparticle energies with their ground state, 2 runs (24 atoms): 84 s (12 k-points, 1,456 bands, 100 eV screening cutoff) and 95 s (2 k-points, 2,990 bands, 165 eV screening cutoff) on 16 vCPUs.", "G₀W₀@r²SCAN quasiparticle energies with their ground state (24 atoms, 2 k-points, 5,802 bands, 260 eV screening cutoff): 3.7 min on 60 vCPUs (AMD EPYC).", "r²SCAN single point with band energies (24 atoms, 20 k-points, bands at 5 k-points): 23 s on 4 vCPUs (Intel Xeon).", "r²SCAN+SOC single point with band energies (24 atoms, 20 k-points, with a search for the band edges over many further k-points): 43 s on 16 vCPUs (AMD EPYC).", "Together these used 5.1 vCPU-hours."]}}